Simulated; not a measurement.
{"formula": "Ba2CdPoO6", "space_group": "Fm-3m", "property": "effective masses", "method": {"name": "r²SCAN without spin–orbit coupling or phonons, as the bare bands' conductivity masses, averaged over each edge's carriers at 300 K", "program": "The DFT code and BoltzTraP2 26.3.1"}, "notes": ["The distance to the next band is the least at one k-point, among the states within 0.1 eV of the edge.", "The remaining notes are on the crystal's structure and ground state.", "Nearly all the compounds of Po from which the hull is built are copies of like elements' compounds, so a missing competing phase is likelier than usual.", "Without spin–orbit coupling, the gap in r²SCAN of a compound of Pb, Bi or Po can be far wider than the real one, as it is in PbTe and Bi₂Te₃."], "caution": "Some of these results are doubtful; see the notes after them.", "values": {"electron_mass_mₑ": 0.18, "electron_density_of_states_mass_mₑ": 0.18, "effective_density_of_conduction_states_at_300_K_per_cm3": 1.8e+18, "conduction_bottom_at": "Γ", "distance_to_the_next_conduction_band_eV": 5.0, "hole_mass_mₑ": 0.84, "hole_density_of_states_mass_mₑ": 5.7, "effective_density_of_valence_states_at_300_K_per_cm3": 3.4e+20, "valence_top_at": "Γ", "distance_to_the_next_valence_band_eV": 0.0}, "structure": {"cell": {"a": 8.54}, "sites": [["Ba", "8c", 0.25, 0.25, 0.25], ["Cd", "4a", 0, 0, 0], ["Po", "4b", 0.5, 0.5, 0.5], ["O", "24e", 0.2614, 0, 0]], "relaxed_in": "r²SCAN", "starting_structure": "a guess, made by putting other elements into another crystal's structure, with its cell estimated from like compounds, by learned potentials and a fit to DFT's volumes"}, "ground_state": {"method": "r²SCAN", "program": "dft", "energy_above_hull_meV_per_atom": 0, "magnetic_order": "none"}, "notes_on_the_results": {"notes": ["Two bands meet at the valence top, to within 5 meV.", "The gap of these bands, 0.22 eV, is well under HSE06's with spin–orbit coupling, 0.90, so a light band's mass is probably too light."], "on_the_method": {"known_error": "These bands' gap is far from HSE06's, which our tests don't cover, and a light band's mass can then be off by a factor of two or more."}}, "run_times": {"this_property": ["r²SCAN single point with band energies, 4 runs (10 atoms, 5×5×5 k-mesh): from 5 s (bands at 1 k-point) to 19 s (bands at 114 k-points) on 4 vCPUs (Intel Xeon), summing to 54 s.", "r²SCAN single point with band energies, 3 runs (10 atoms, 5×5×5 k-mesh): from 11 s (bands at 210 k-points) to 11 s (bands at 320 k-points) on 16 vCPUs (Intel Xeon), summing to 33 s.", "BoltzTraP2, band interpolation and Boltzmann transport (10 atoms, 6 bands, 369 irreducible k-points): 14 s on 4 vCPUs (AMD EPYC).", "Together these used 13 vCPU-minutes."]}}